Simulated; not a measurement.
{"formula": "CaAg2TiF8", "space_group": "P2/m", "property": "elastic stiffness", "method": {"name": "r²SCAN, from the stresses under strains of about 1% with the atoms relaxed, at 0 K", "program": "dft", "known_error": "In our tests of r²SCAN on semiconductors and insulators without moments, the bulk modulus was typically 6% from the measured one (167 crystals), and the shear modulus 4%, mostly too high (57)."}, "notes": ["The constants are the independent ones, in Voigt's notation, with x along a and y in the plane of a and b.", "The first three moduli are a polycrystal's, as Hill's means of Reuss's and Voigt's bounds, and they give the sound speeds and the Debye temperature. The hydrostatic bulk modulus is a single crystal's, in the limit of zero pressure. The minimum conductivity is Cahill's estimate of what vibrations alone would carry in the same solid fully disordered, at high temperature, and isn't the crystal's.", "An elastically stable crystal can still have unstable vibrations.", "The remaining notes are on the crystal's structure and ground state.", "r²SCAN puts Cu's and Ag's filled d levels too high, so such a compound's gap is typically 1 to 2 eV too narrow, and can close."], "caution": "Some of these results are doubtful; see the notes after them.", "values": {"bulk_modulus_GPa": 27.1, "shear_modulus_GPa": 12.2, "young_modulus_GPa": 31.7, "poisson_ratio": 0.3, "elastically_stable": true, "elastic_constants_GPa": {"C11": 22.1, "C12": 24.4, "C13": 22.2, "C22": 96.0, "C23": 28.4, "C33": 50.9, "C44": 11.0, "C55": 17.3, "C66": 14.9, "C15": -7.1, "C25": -0.8, "C35": -3.6, "C46": 2.4}, "density_g_per_cm3": 4.17, "hydrostatic_bulk_modulus_GPa": 18.8, "bulk_modulus_bounds_GPa": [18.8, 35.4], "shear_modulus_bounds_GPa": [9.4, 14.9], "universal_anisotropy_index": 3.8, "bulk_over_shear_modulus": 2.23, "young_moduli_along_x_y_z_GPa": [8.7, 65.6, 27.7], "linear_compressibilities_along_x_y_z_per_TPa": [59.7, -3.78, -2.58], "longitudinal_sound_speed_km_per_s": 3.22, "transverse_sound_speed_km_per_s": 1.71, "mean_sound_speed_km_per_s": 1.91, "debye_temperature_K": 230, "minimum_lattice_thermal_conductivity_W_per_m_K": 0.6}, "structure": {"cell": {"a": 4.711, "b": 6.807, "c": 5.661, "beta": 92.89}, "sites": [["Ag", "2i", 0, 0.259, 0], ["Ca", "1g", 0.5, 0, 0.5], ["Ti", "1h", 0.5, 0.5, 0.5], ["F", "2m", 0.1314, 0, 0.2539], ["F", "2n", 0.1768, 0.5, 0.2986], ["F", "4o", 0.3574, 0.2944, 0.6848]], "relaxed_in": "r²SCAN", "starting_structure": "a calculated one from the Alexandria database"}, "ground_state": {"method": "r²SCAN", "program": "dft", "energy_above_hull_meV_per_atom": 81, "magnetic_order": "none"}, "notes_on_the_results": {"notes": ["The crystal is so anisotropic that its polycrystal's moduli are only a rough guide."]}, "run_times": {"this_property": ["r²SCAN relaxation in a fixed cell for the elastic constants, 9 runs (12 atoms, 108 k-points): from 8 s (1 step) to 16 s (5 steps) on 16 vCPUs (AMD EPYC), summing to 1.7 min."]}}